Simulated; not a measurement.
{"formula": "Cu(NH3)2CO3", "space_group": "P2_1/c", "property": "band gap and magnetic moments under pressure", "method": {"name": "r²SCAN+rVV10, from cells of slightly less and more volume with the shape and atoms relaxed, at 0 K", "program": "dft", "known_error": "In our tests of r²SCAN on nine mostly stiff crystals without moments, the gap's dE/d ln V was on average 1.0 eV from the measured one and its dE/dP 7 meV per GPa, though a soft crystal's error per GPa can be many times that, and those tests say nothing of a magnet's slopes."}, "notes": ["Its molecules, chains or layers are only weakly bound to one another, so the modulus, and any slope per GPa, is rough.", "The remaining notes are on the crystal's structure and ground state.", "r²SCAN binds monovalent Cu in oxides too weakly against divalent Cu and the metal, by about 0.1 eV for each Cu atom in our test against measurement. So it makes Cu₂O unstable against CuO and Cu, though the real one is stable.", "Without a U, the gap in r²SCAN+rVV10 of a compound with moments on an open d shell can be several times too narrow.", "r²SCAN+rVV10 can choose the wrong magnetic order, or give one to a crystal that really has none."], "caution": "Some of these results are doubtful; see the notes after them.", "structure": {"cell": {"a": 5.595, "b": 10.549, "c": 7.174, "beta": 96.79}, "sites": [["Cu", "4e", 0.1322, 0.0709, 0.187], ["C", "4e", 0.2692, 0.2541, 0.518], ["O", "4e", 0.0621, 0.2432, 0.0836], ["O", "4e", 0.351, 0.1562, 0.4477], ["O", "4e", 0.3853, 0.1388, 0.0345], ["N", "4e", 0.1843, 0.5388, 0.2209], ["N", "4e", 0.264, 0.6008, 0.7347], ["H", "4e", 0.1344, 0.6636, 0.763], ["H", "4e", 0.1802, 0.021, 0.6084], ["H", "4e", 0.2909, 0.0052, 0.8271], ["H", "4e", 0.2754, 0.618, 0.1892], ["H", "4e", 0.3478, 0.6332, 0.6248], ["H", "4e", 0.3902, 0.6014, 0.8503]], "relaxed_in": "r²SCAN+rVV10", "starting_structure": "a calculated one from the Materials Project"}, "values": {"gap_slope_with_pressure_meV_per_GPa": 2.5, "gap_slope_with_log_volume_eV": -0.08, "least_direct_gap_slope_with_log_volume_eV": -0.08, "log_moment_slope_with_log_volume": 0.05, "hydrostatic_bulk_modulus_GPa": 29.6}, "ground_state": {"method": "r²SCAN+rVV10", "program": "dft", "energy_above_hull_meV_per_atom": 44, "band_gap_eV": 1.7, "magnetic_order": "antiferromagnetic"}, "notes_on_the_results": {"notes": ["With 2% less and more volume (steps of 0.02 in ln V), and the shape and atoms relaxed, in the same magnetic order, the pressure changes by +0.63 and −0.55 GPa, which is a bulk modulus of 29.6 GPa. Each 1% of volume changes a by 0.34%, b by 0.27% and c by 0.36%, and the angles too.", "The r²SCAN+rVV10 gap changes by +1 meV when squeezed and by −2 meV when stretched, so dE/d ln V is −0.08 eV and dE/dP is 2.5 meV per GPa.", "The gap stays direct, so the least direct gap has nearly the same slope.", "The integral of the spin density's size, which is 0.09 μB per atom, changes by −0.11% when squeezed and by +0.10% when stretched, so d ln m/d ln V is 0.05.", "A slope of under 1 eV in the volume is within the method's error, so even its sign is unsure."]}, "run_times": {"this_property": ["r²SCAN+rVV10 relaxation in a fixed cell, 9 runs (52 atoms, 108 k-points, spin-polarised): from 1.9 min (3 steps) to 5.5 min (7 steps) on 16 vCPUs, summing to 27 min.", "r²SCAN+rVV10 single point with band energies, 3 runs (52 atoms, 108 k-points, spin-polarised): from 65 s to 77 s (both of those: bands at 36 k-points) on 16 vCPUs (AMD EPYC), summing to 3.5 min.", "Together these used 8.2 vCPU-hours."]}}